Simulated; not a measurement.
{"step": "CHCHCHCHCHC* → CHCCHCHCHC* + H*", "face": "RuAl(110)", "about": "Part of a network of reactions for the thermal atomic layer deposition of RuAl on itself. The slab was cut from the crystal at rev-vdW-DF2's lattice (a = 2.993 Å), and is 6.3 Å thick, with its lowest 50% of atoms held and Al and Ru outermost. In rev-vdW-DF2 its surface energy is 42% above that of the lowest face that was tried, (100), at chemical potentials midway between those of the film's equilibria with its two neighbouring solids. In rev-vdW-DF2's tests of this slab with Cl, CO and an adatom, a finer k-mesh than the energies' moved an energy of adsorption by up to 0.007 eV (0.4%), a wider cell (where the site was the same) by 0.01 eV (0.6%), and more held layers by 0.05 eV (2.7%), where the percentages are of those energies' mean size. The clean slab has no moment in rev-vdW-DF2, but r²SCAN+rVV10 has a magnetic state that is 1 meV an atom lower, which isn't used.", "method": "Plane-wave PAW DFT in our DFT code. rev-vdW-DF2 made the structures and vibrations, from starts that learned potentials proposed, and r²SCAN+rVV10, optB88-vdW and RPBE are single points on those structures. optB88-vdW is close kin to rev-vdW-DF2, so their agreement shows little, and RPBE has no dispersion, so it binds large fragments too weakly. A star marks what is adsorbed. Each fragment is alone in its cell on a clean face, where a film that grows is crowded and rough. Energies are electronic, with no zero-point energy unless they say so. The slab is Al32Ru32, with its lowest 32 atoms held, in a cell of 1.01 nm² by 25 Å, with a dipole correction. Its k-mesh is 2×2 shifted for structures and 3×3 for energies, which are extrapolated from a Gaussian smearing of 0.2 eV. Each energy had a search for lower electronic states. rev-vdW-DF2's also tested for a magnet, and the other methods have spin only where it found one. Wavenumbers are with the slab held still, so by the reduced mass the stretch of a bond to one of its atoms is too low, by up to about half where that atom is much the lighter. Reactants and products are each at their lowest found, and apart, from runs that aren't among those timed here. Atoms count as bonded within 1.22 times the sum of their covalent radii plus 0.1 Å, and hollows of different stacking aren't told apart.", "search": "The learned potential PET-MAD began 18 scans and 40 guesses with the bonds half made, and refined the lowest, which it also tried at 24 other places. Another learned potential climbed from 32 copies of the lowest tops. DFT tried 3 of the lowest paths, and a lower one may exist. Moves between sites and conformers are taken to be faster than the step. One calculator jumped between all these structures, which is the likely cause of any warning on its trajectory's energy.", "known_errors": ["Against 15 barriers of small molecules on Ru, Rh, Ir and NiAl, derived from measurements (three are those of functionals that match molecular beams, one of them RPBE), the mean absolute error was 0.41 eV (46% of the mean size) in rev-vdW-DF2, 0.50 (55%) in r²SCAN+rVV10, 0.35 (39%) in optB88-vdW and 0.16 (18%) in RPBE. On average rev-vdW-DF2 put the 7 from the gas 0.56 eV (77%) too low, the 5 splittings on the surface 0.29 eV (31%) too low and the 3 recombinations 0.28 eV (22%) too high. In rev-vdW-DF2, 29 differences between them of over 0.2 eV (0.87 on average) were 58% off, and 86% had the right sign. So rev-vdW-DF2 missed our pass mark (0.2 eV and 25%, with differences under 50% off and 85% right in sign). RPBE met it. Trends between faces are barely tested. No measured case had a halogen, a precursor or a large ligand, or was on Mo or a silicide.", "A random 162 steps were searched again on PET-MAD alone, about three times as hard and from another seed. In rev-vdW-DF2 its top was over 0.1 eV lower (about 14% of a typical barrier) in 24, and that much higher in 11. Only 10 of the lower ones were converged saddles that lead to the products, and those were at most 0.5 eV lower.", "As a test of the program alone, VASP made r²SCAN+rVV10 single points on the same structures for 1099 steps of smaller fragments without spin. Its barriers differed from our DFT code's by a mean 0.004 eV (0.6% of their mean size), and by at most 0.03."], "outcome": "The top is a saddle that was converged on DFT's forces, with a negative curvature along its mode. DFT relaxations from its two sides gave the structures before and after it. Those could stop at 0.05 eV/Å, so either may be a shelf and no true minimum.", "top_above_the_reactants_eV": {"rev-vdW-DF2": 0.6, "r²SCAN+rVV10": 0.62, "optB88-vdW": 0.55, "RPBE": 0.52, "range": "0.10 eV, 17% of their mean size (0.07 eV without RPBE)"}, "reaction_energy_eV": {"rev-vdW-DF2": -0.54, "r²SCAN+rVV10": -0.6, "optB88-vdW": -0.61, "RPBE": -0.63, "range": "0.09 eV, 15% of their mean size (0.07 eV without RPBE)", "signs": "agree"}, "rates": {"about": "By transition-state theory, at kT/h over the highest in free energy of the top and the two sides, with no tunnelling, diffusion or count of equivalent paths. Where two fragments meet, a constant is per site, and is to be multiplied by both coverages. The adsorbate's atoms vibrate harmonically on a rigid slab, with imaginary modes and those under 50 cm⁻¹ raised to that, which understates the entropy of what is loosely bound.", "°C": [200, 300, 400], "forward": {"rev-vdW-DF2_zero_point_change_to_the_top_eV": -0.14, "rev-vdW-DF2_prefactor_over_the_top_at_300_°C_per_s": "2.8e+13", "log10_rate_constant_per_s": {"rev-vdW-DF2": [8.5, 9.4, 10.1], "r²SCAN+rVV10": [8.3, 9.2, 9.9], "optB88-vdW": [9.0, 9.9, 10.5], "RPBE": [9.3, 10.1, 10.7], "range": [1.0, 0.9, 0.8], "range_without_RPBE": [0.7, 0.7, 0.6]}}, "backward": {"rev-vdW-DF2_zero_point_change_to_the_top_eV": -0.02, "rev-vdW-DF2_prefactor_over_the_top_at_300_°C_per_s": "5.5e+12", "log10_rate_constant_per_s": {"rev-vdW-DF2": [0.8, 2.9, 4.4], "r²SCAN+rVV10": [-0.1, 2.2, 3.8], "optB88-vdW": [0.5, 2.7, 4.2], "RPBE": [0.6, 2.8, 4.3], "range": [0.9, 0.7, 0.6], "range_without_RPBE": [0.9, 0.7, 0.6]}}}, "in_rev-vdW-DF2": {"apart": {"CHCHCHCHCHC*": "C to 1 Al and 2 Ru (×2); C to 1 Ru (×2); C to 1 Al and 1 Ru (×2)", "CHCCHCHCHC*": "C to 1 Al and 2 Ru (×3)", "H*": "H to 2 Ru"}, "along_the_path": {"before": {"eV_against_the_top_on_the_structures_mesh": -0.25, "parting_C8–H9_Å": 1.11, "bonded": "C to 1 Al and 2 Ru (×2); C to 1 Ru; C to 1 Al and 1 Ru"}, "top": {"eV_against_the_top_on_the_structures_mesh": 0.0, "parting_C8–H9_Å": 1.36, "bonded": "C to 1 Al and 2 Ru (×3); H to 1 Ru"}, "after": {"eV_against_the_top_on_the_structures_mesh": -1.14, "parting_C8–H9_Å": 3.3, "bonded": "C to 1 Al and 2 Ru (×3); H to 2 Ru"}}, "at_the_top": {"bonds_to_the_slab_Å": {"C1–Ru(s)": [1.92, 1.99], "C1–Al(s)": [2.21], "C8–Ru(s)": [2.19, 2.23], "C8–Al(s)": [2.39], "H9–Ru(s)": [1.77], "C10–Al(s)": [2.08], "C10–Ru(s)": [2.12, 2.17]}, "own_bonds_Å": {"C1–C2": 1.41, "C2–C4": 1.41, "C4–C6": 1.39, "C6–C8": 1.45, "C8–H9": 1.36, "C8–C10": 1.43}, "bader_charge_e": -1.77, "bader_charges_e": {"C1": -0.75, "C2": -0.04, "C4": 0.0, "C6": -0.01, "C8": -0.41, "C10": -0.7}, "work_function_eV": {"clean": 4.91, "with_it": 4.35}, "d_band_centre_of_the_bonded_atoms_when_clean_eV": -0.83, "largest_move_of_a_slab_atom_Å": 0.19, "wavenumbers_cm-1": "408i 76 143 200 281 308 334 363 407 444 504 545 560 662 721 757 784 791 913 915 1029 1075 1199 1238 1277 1366 1424 1479 1640 2966 3028 3038 3067", "structure_Å": "C1 0.00 0.00 1.25; C2 0.43 0.39 2.53; H3 -0.22 1.09 3.07; C4 1.58 -0.06 3.21; H5 1.76 0.44 4.17; C6 2.57 -0.96 2.84; H7 3.43 -1.02 3.52; C8 2.73 -1.81 1.68; H9 1.64 -2.62 1.59; C10 3.92 -2.56 1.45; H11 4.50 -2.93 2.31; Al(s) 1.46 -0.90 -0.14; Ru(s) 0.54 1.51 0.06; Ru(s) -1.15 -0.95 0.04; Ru(s) 2.37 -3.33 0.14; Ru(s) 4.04 -0.93 0.11; Al(s) 5.03 -3.44 -0.08"}}, "run_times": ["a search for a fragment's poses with the learned potential PET-MAD (75 atoms): 546 s on 16 vCPUs (AMD EPYC).", "a search for a step's saddles with the learned potential PET-MAD (75 atoms): 766 s on 16 vCPUs (Intel Xeon).", "rev-vdW-DF2 search for a saddle and its ends in our DFT code, with the learned potential PET-MAD choosing the steps, 2 runs (75 atoms): 527 to 533 s each on 16 vCPUs (AMD EPYC).", "rev-vdW-DF2 relaxation of a slab in our DFT code (64 atoms): 22 s on 16 vCPUs (AMD EPYC).", "rev-vdW-DF2 single point on a slab in our DFT code, with a search for lower electronic states, 3 runs (64 to 75 atoms): 15 to 615 s each on 16 vCPUs (AMD EPYC, Intel Xeon).", "r²SCAN+rVV10 single point on a slab in our DFT code, with a search for lower electronic states, 2 runs (64 to 75 atoms): 129 to 202 s each on 16 vCPUs (AMD EPYC, Intel Xeon).", "optB88-vdW single point on a slab in our DFT code, with a search for lower electronic states, 2 runs (64 to 75 atoms): 29 to 44 s each on 16 vCPUs (AMD EPYC, Intel Xeon).", "RPBE single point on a slab in our DFT code, with a search for lower electronic states, 2 runs (64 to 75 atoms): 24 to 36 s each on 16 vCPUs (AMD EPYC, Intel Xeon).", "searches for saddles and their ends with a learned potential, and not DFT (75 atoms): 8 s on one shared H100.", "rev-vdW-DF2 force constants of an adsorbate by finite differences in our DFT code, 2 runs (75 atoms): 396 to 739 s each on 16 vCPUs (Intel Xeon)."]}